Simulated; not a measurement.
{"compound": "Ga2(C8H15N2)2(Me)4", "formula": "C20H42Ga2N4", "g_per_mol": 478.0, "ligands_with_charges_guessed_from_their_bond_lengths": {"C8H15N2": "CC(C)(C)N=C1CCC[N-]1, bound by 2 N to 2 metal atoms in the start", "Me": "[CH3-], bound by 1 C in the start"}, "crystal": "This packing is hypothetical. The start is the measured structure of Al2(C8H15N2)2(Me)4 (at 120 K, Wasslen et al., 2010, doi:10.1039/c0dt00267d; COD 7026206), with its Al replaced by Ga. A real crystal of the compound, if there is one, may pack or join in another way, which would probably make it less volatile. As it's used here, it's in P2_1/c and is made of molecules, with 4 C20H42Ga2N4 in a primitive cell.", "method": "Plane-wave PAW DFT in VASP 6.6.1, at 520 eV, without spin–orbit coupling. rev-vdW-DF2 relaxed the crystal, with its cell and in its starting symmetry unless a mode at Γ proved clearly unstable, and the free molecule. r²SCAN-D4, r²SCAN+rVV10 and, in all but the dearest crystals, PBE0-D4 are single points on those structures. The compound is taken to stay this crystal and to evaporate whole: melting, other crystal forms, the loss of a ligand and decomposition weren't calculated, so a value doesn't show that it can be sublimed. Each molecule is in a cube that keeps it over 9 Å from its images, with a dipole correction. The crystal's k-mesh is 2×1×1 for its energies, in a primitive cell of 8.0×16.4×17.9 Å, and repeats over at least 10.5 Å for its relaxation. PBE0's exact exchange is cut off at 7 Å in both phases. No other size of molecule was tried in the vapour. Its vibrations weren't calculated, so it has no vapour pressure, and the crystal's stability is untested.", "known_errors": ["In a check against measurements, rev-vdW-DF2 met our marks for enthalpies and temperatures, but missed our mark for changes between like compounds. They're mostly halides, carbonyls, cyclopentadienyls and β-diketonates, with no amide or alkoxide. Some vibrations, single points and gases' shapes were redone after its first scores.", "On 69 measured crystals the enthalpy's mean error was 13% in rev-vdW-DF2, 13% in r²SCAN-D4, 19% in r²SCAN+rVV10 and 11% in PBE0-D4, with biases of +8%, +3%, +17% and +3%. Part of that is the measurements', as two of one compound differ by 13% on average, in the 39 that have several. In rev-vdW-DF2 the change between 92 like pairs was off by 14 kJ/mol (81% of its mean size), with the right sign in 40 of the 53 changes of 10 kJ/mol or more.", "On 29, the kelvins at which a measured pressure is reached were off by 8%, 12%, 8% and 12%, in that order of methods, and the pressures by a mean 1.0, 1.6, 1.0 and 1.7 powers of ten. For the 16 metal-organics, hypothetical packings included, log10 of the calculated pressure over the measured one averaged +1.2, +1.9, +0.1 and +2.4, and 9 M(acac)3's entropies of sublimation were 12 to 20% too high, which r²SCAN+rVV10's high enthalpies offset.", "Hypothetical packings were off by 24% in 25 enthalpies and 15% in 6 temperatures, in rev-vdW-DF2. The worst temperature, ZrBr4's, was off by -44%.", "A second DFT program, our DFT code, repeated 44 early crystals' static energies on the same structures. It differed by a mean 1.5% in r²SCAN+rVV10, but was always lower in rev-vdW-DF2: by 4 to 7% for compounds with carbon, and by up to 18% for halides.", "In small crystals, 680 eV (six tested) or finer grids (five) moved the static energies by 0.6% at most. Another 3 Å on the least vacuum and the mesh's least repeat (eleven) moved them by up to 0.3%, or 2% in SbI3. A larger cell for the vibrations moved six crystals' entropies by up to 1.6%, and their lowest optical modes by up to 7%, but in 39 whose first cell had forces of over 0.04 eV/Å it moved the entropy by up to 6%, and in 17 of those a low mode by 10 to 58%. ", "For a random 30 early molecules of over 35 atoms, a longer search of the gas's shapes, from another seed, gained at most 0.6 kJ/mol (0.3% of the static energy). "], "spin": {"net_unpaired_electrons": "0", "about": "No other spin of the crystal's own molecule was calculated. The monomer's spin was chosen separately."}, "sublimation": [{"change": "Ga2(C8H15N2)2(Me)4, crystal → Ga2(C8H15N2)2(Me)4, gas", "static_energy_kJ_per_mol": {"rev-vdW-DF2": 142.0, "r²SCAN-D4": 130.1, "r²SCAN+rVV10": 148.3, "PBE0-D4": 124.9, "range": "23.4 kJ/mol, 17% of their mean size"}, "enthalpy_at_298_K_kJ_per_mol_guessed_as_2RT_less": {"rev-vdW-DF2": 137.1, "r²SCAN-D4": 125.1, "r²SCAN+rVV10": 143.4, "PBE0-D4": 119.9, "range": "23.5 kJ/mol, 18% of their mean size"}}, {"change": "1/2 Ga2(C8H15N2)2(Me)4, crystal → GaC10H21N2 (the monomer), gas", "static_energy_kJ_per_mol": {"rev-vdW-DF2": 110.6, "r²SCAN-D4": 108.5, "r²SCAN+rVV10": 120.1, "PBE0-D4": 107.0, "range": "13.1 kJ/mol, 12% of their mean size"}, "enthalpy_at_298_K_kJ_per_mol_guessed_as_2RT_less": {"rev-vdW-DF2": 105.6, "r²SCAN-D4": 103.5, "r²SCAN+rVV10": 115.2, "PBE0-D4": 102.0, "range": "13.2 kJ/mol, 12% of their mean size"}}], "parts_of_the_first_static_energy_kJ_per_mol": {"parting_the_rigid_molecules_in_rev-vdW-DF2": 148.8, "their_relaxing_in_the_gas_in_rev-vdW-DF2": -6.8, "the_D4_term_of_r²SCAN-D4": 92.3, "the_D4_term_of_PBE0-D4": 144.7}, "in_rev-vdW-DF2": {"mean_bonds_Å": {"relaxed_crystal": {"Ga–N": 2.015, "Ga–C": 1.995}, "gas": {"Ga–N": 2.022, "Ga–C": 1.991}}, "crystal": {"density_g_per_cm3": 1.39, "short_contacts_between_molecules_Å": {"C···H": 2.64, "H···H": 2.19, "C···C": 3.55}, "space_group": "P2_1/c", "hall_symbol": "-P 2ybc", "cell_Å_and_degrees": [8.025, 17.907, 16.384, 90.0, 104.079, 90.0], "fractional_sites": "Ga 0.4902 0.2686 0.0755; Ga 0.1259 0.1656 0.1133; N 0.5232 0.2203 0.1875; N 0.1765 0.2638 0.1730; N 0.2776 0.3309 0.0725; N 0.3581 0.1131 0.1481; C 0.4841 0.1499 0.2014; C 0.2102 0.3281 0.1396; C 0.3270 0.4686 0.0493; C 0.0430 0.4047 0.9835; C 0.3023 0.3750 0.9348; C 0.2258 0.0073 0.0620; C 0.5380 0.0062 0.1248; C 0.3286 0.9877 0.2167; C 0.5872 0.1235 0.2876; C 0.1821 0.3940 0.1942; C 0.6275 0.2551 0.2640; C 0.1490 0.2752 0.2575; C 0.7055 0.1896 0.3216; C 0.1037 0.3584 0.2613; C 0.2388 0.3954 0.0131; C 0.3642 0.0299 0.1406; C 0.4763 0.1920 0.9866; C 0.6929 0.3370 0.0906; C 0.9687 0.1153 0.1744; C 0.0279 0.1837 0.9913; H 0.2745 0.4916 0.0999; H 0.4659 0.4598 0.0739; H 0.3090 0.5112 0.9993; H 0.9848 0.3512 0.9584; H 0.0110 0.4470 0.9333; H 0.9836 0.4219 0.0343; H 0.2445 0.3221 0.9074; H 0.4430 0.3695 0.9497; H 0.2652 0.4193 0.8871; H 0.2443 0.0373 0.0062; H 0.0955 0.0189 0.0692; H 0.2342 0.9469 0.0508; H 0.5586 0.0350 0.0687; H 0.5385 0.9455 0.1135; H 0.6476 0.0195 0.1776; H 0.2055 0.0055 0.2288; H 0.4303 0.9959 0.2744; H 0.3203 0.9272 0.2030; H 0.6592 0.0719 0.2839; H 0.4966 0.1109 0.3266; H 0.3090 0.4193 0.2216; H 0.1005 0.4381 0.1585; H 0.5451 0.2907 0.2934; H 0.7258 0.2918 0.2487; H 0.2681 0.2613 0.3054; H 0.0475 0.2379 0.2682; H 0.7129 0.2015 0.3883; H 0.8367 0.1782 0.3156; H 0.1538 0.3824 0.3244; H 0.9633 0.3659 0.2445; H 0.3570 0.1593 0.9730; H 0.5855 0.1534 0.0076; H 0.4905 0.2187 0.9279; H 0.6934 0.3827 0.1357; H 0.7011 0.3621 0.0303; H 0.8112 0.3038 0.1132; H 0.0275 0.1069 0.2420; H 0.9255 0.0605 0.1466; H 0.8527 0.1502 0.1683; H 0.1010 0.2253 0.9650; H 0.8955 0.2047 0.9838; H 0.0204 0.1317 0.9547"}, "gas": {"Ga2(C8H15N2)2(Me)4": {"search": "The learned potential OrbMol-v2 relaxed 24 shaken starts, with any groups turned, and no other isomer tried. DFT relaxed the shape that it has in the crystal's start, and the potential's lowest. They ended within 0.3 kJ/mol.", "ligand_atoms_at_bonding_distance": "Ga has 2 C and 2 N (×2)", "dipole_D": 3.46, "structure_Å": "Ga -1.636 0.624 0.692; Ga 1.089 -0.696 -1.370; N 0.180 1.423 0.964; N 1.045 -1.262 0.551; N -1.265 -1.372 0.891; N 0.995 1.337 -1.225; C 0.995 1.861 0.002; C -0.019 -1.732 1.205; C -2.788 -2.388 2.655; C -2.120 -3.682 0.575; C -3.630 -1.740 0.399; C 0.988 1.392 -3.668; C 0.632 3.486 -2.415; C 2.930 2.407 -2.479; C 1.980 2.888 0.574; C 0.431 -2.570 2.408; C 0.613 1.926 2.273; C 2.275 -1.545 1.300; C 1.382 3.212 1.944; C 1.924 -2.776 2.145; C -2.415 -2.290 1.163; C 1.411 2.158 -2.404; C -2.362 1.246 -1.042; C -2.620 1.206 2.335; C 2.956 -1.161 -1.920; C -0.375 -1.607 -2.344; H -2.006 -2.870 3.256; H -2.978 -1.390 3.072; H -3.707 -2.986 2.768; H -1.906 -3.597 -0.501; H -2.996 -4.336 0.704; H -1.264 -4.178 1.053; H -3.400 -1.630 -0.671; H -3.953 -0.765 0.791; H -4.477 -2.436 0.503; H -0.090 1.170 -3.646; H 1.538 0.446 -3.777; H 1.198 2.003 -4.559; H -0.450 3.286 -2.413; H 0.879 4.057 -3.324; H 0.861 4.125 -1.551; H 3.479 1.456 -2.452; H 3.296 3.040 -1.660; H 3.175 2.916 -3.425; H 2.129 3.767 -0.061; H 2.962 2.385 0.665; H 0.257 -1.961 3.316; H -0.127 -3.503 2.538; H 1.277 1.184 2.763; H -0.247 2.086 2.935; H 2.531 -0.681 1.948; H 3.119 -1.707 0.618; H 2.134 3.474 2.702; H 0.673 4.051 1.856; H 2.525 -2.860 3.061; H 2.078 -3.688 1.546; H -1.804 0.880 -1.912; H -2.327 2.348 -1.049; H -3.417 0.946 -1.148; H -2.198 0.800 3.268; H -3.682 0.920 2.295; H -2.586 2.307 2.400; H 3.729 -0.598 -1.374; H 3.115 -0.994 -2.996; H 3.125 -2.236 -1.733; H -1.378 -1.299 -2.024; H -0.275 -2.691 -2.170; H -0.282 -1.434 -3.428"}, "GaC10H21N2 (the monomer)": {"search": "The learned potential OrbMol-v2 relaxed 40 shaken starts, with its groups turned and its ligands swung about the metal. DFT relaxed the shape that it has in the crystal's start, and the potential's lowest. The second ended lower, by 60.6 kJ/mol.", "net_unpaired_electrons": 0, "ligand_atoms_at_bonding_distance": "Ga has 2 C and 2 N", "dipole_D": 2.58, "structure_Å": "Ga -0.255 1.416 0.144; N 0.363 -0.420 -0.526; N -0.969 -0.166 1.239; C -0.334 -1.020 0.433; C -1.647 2.171 -1.028; C 1.175 2.379 1.101; C 1.764 0.084 -2.405; C 2.561 -1.532 -0.663; C 0.703 -2.176 -2.250; C -0.652 -2.462 0.775; C -1.881 -0.866 2.131; C -1.327 -2.310 2.153; C 1.331 -1.028 -1.440; H -1.196 2.727 -1.864; H -2.294 2.867 -0.473; H -2.274 1.368 -1.443; H 1.790 1.673 1.677; H 0.754 3.121 1.796; H 1.827 2.916 0.395; H 2.213 0.922 -1.848; H 0.896 0.465 -2.965; H 2.508 -0.290 -3.124; H 2.286 -2.330 0.044; H 3.010 -0.707 -0.089; H 3.322 -1.934 -1.350; H -0.206 -1.826 -2.764; H 0.436 -3.029 -1.612; H 1.414 -2.538 -3.010; H 0.231 -3.116 0.786; H -1.348 -2.864 0.018; H -2.919 -0.843 1.740; H -1.899 -0.405 3.131; H -2.103 -3.065 2.340; H -0.568 -2.396 2.946"}}}, "run_times": ["r²SCAN single point on a molecule, to choose its spin, in VASP (68 atoms): 56 s on 32 vCPUs (AMD EPYC).", "rev-vdW-DF2 relaxation of a crystal and its cell in VASP (272 atoms): 2,069 s on 32 vCPUs (AMD EPYC).", "single points on a crystal, up to r²SCAN+rVV10, in VASP (272 atoms): 1,110 s on 32 vCPUs (Intel Xeon).", "single points on a crystal, up to PBE0, in VASP (272 atoms): 2,329 s on 32 vCPUs (AMD EPYC).", "rev-vdW-DF2 single point on a molecule in its crystal's shape, in VASP (68 atoms): 92 s on 32 vCPUs (AMD EPYC).", "a search of a molecule's shapes, with the learned potential OrbMol-v2, 3 runs (34 to 68 atoms): 112 to 162 s each on 8 vCPUs (AMD EPYC, Intel Xeon).", "rev-vdW-DF2 relaxation of a molecule in VASP, 2 runs (68 atoms): 355 to 507 s each on 32 vCPUs (AMD EPYC).", "single points on a molecule, up to r²SCAN+rVV10, in VASP (68 atoms): 548 s on 32 vCPUs (AMD EPYC).", "single points on a molecule, up to PBE0, in VASP (68 atoms): 211 s on 32 vCPUs (AMD EPYC).", "r²SCAN single point on a molecule, to choose its spin, in VASP (34 atoms): 49 s on 16 vCPUs (AMD EPYC).", "rev-vdW-DF2 relaxation of a molecule in VASP, 2 runs (34 atoms): 320 to 646 s each on 16 vCPUs (AMD EPYC).", "single points on a molecule, up to r²SCAN+rVV10, in VASP (34 atoms): 428 s on 16 vCPUs (AMD EPYC).", "single points on a molecule, up to PBE0, in VASP (34 atoms): 184 s on 16 vCPUs (AMD EPYC)."]}